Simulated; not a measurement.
{"formula": "LiTlHPO3", "space_group": "C2", "property": "band gap under pressure", "method": {"name": "r²SCAN+rVV10, from cells of slightly less and more volume with the shape and atoms relaxed, at 0 K", "program": "dft", "known_error": "In our tests of r²SCAN on nine mostly stiff crystals without moments, the gap's dE/d ln V was on average 1.0 eV from the measured one and its dE/dP 7 meV per GPa, though a soft crystal's error per GPa can be many times that."}, "notes": ["Its molecules, chains or layers are only weakly bound to one another, so the modulus, and any slope per GPa, is rough.", "The slopes leave out spin–orbit coupling, which can change them.", "The remaining notes are on the crystal's structure and ground state.", "The gap in r²SCAN+rVV10 is typically 20 to 30% too narrow, by our tests.", "With spin–orbit coupling a gap in r²SCAN+rVV10 is usually too narrow, so it needn't be nearer the real one than the gap without."], "caution": "Some of these results are doubtful; see the notes after them.", "values": {"gap_slope_with_pressure_meV_per_GPa": -59.6, "gap_slope_with_log_volume_eV": 1.66, "least_direct_gap_slope_with_log_volume_eV": 0.78, "hydrostatic_bulk_modulus_GPa": 27.9}, "structure": {"cell": {"a": 14.194, "b": 5.006, "c": 5.317, "beta": 90.73}, "sites": [["Li", "4c", 0.2483, 0, 0.1843], ["Tl", "4c", 0.0891, 0.0319, 0.7497], ["H", "4c", 0.0568, 0.6013, 0.2177], ["P", "4c", 0.1429, 0.4919, 0.3083], ["O", "4c", 0.1362, 0.1904, 0.268], ["O", "4c", 0.1494, 0.5633, 0.5871], ["O", "4c", 0.2202, 0.6218, 0.1512]], "relaxed_in": "r²SCAN+rVV10", "starting_structure": "a measured one from the Crystallography Open Database"}, "ground_state": {"method": "r²SCAN+rVV10", "program": "dft", "energy_above_hull_meV_per_atom": 1, "band_gap_eV": 4.47, "band_gap_with_spin_orbit_eV": 4.08, "magnetic_order": "none"}, "notes_on_the_results": {"notes": ["With 2% less and more volume (steps of 0.02 in ln V), and the shape and atoms relaxed, the pressure changes by +0.62 and −0.50 GPa, which is a bulk modulus of 27.9 GPa. Each 1% of volume changes a by 0.64%, b by 0.17% and c by 0.19%, and the angles too.", "The r²SCAN+rVV10 gap changes by −34 meV when squeezed and by +33 meV when stretched, so dE/d ln V is 1.66 eV and dE/dP is −59.6 meV per GPa.", "The least direct gap changes by −15 meV when squeezed and by +16 meV when stretched, so its dE/d ln V is 0.78 eV and its dE/dP is −28.0 meV per GPa.", "A slope of under 1 eV in the volume is within the method's error, so even its sign is unsure."]}, "run_times": {"this_property": ["r²SCAN+rVV10 relaxation in a fixed cell, 9 runs (14 atoms, 192 k-points): from 12 s (1 step) to 29 s (5 steps) on 16 vCPUs (AMD EPYC), summing to 2.9 min.", "r²SCAN+rVV10 single point with band energies, 3 runs (14 atoms, 60 k-points): from 9 s to 10 s (both of those: bands at 52 k-points) on 16 vCPUs (AMD EPYC), summing to 28 s.", "Together these used 53 vCPU-minutes."]}}